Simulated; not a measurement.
{"formula": "SiC", "space_group": "P6_3mc", "property": "point defect", "of": {"defect": "interstitial Si"}, "method": {"name": "HSE06 supercell at one k-point, with the atoms relaxed from where r²SCAN left them after a search in PBEsol, and corrected for its size, with r²SCAN's changes of energy in a larger supercell of 228 atoms", "program": "VASP 6.6.1, with our DFT code for the band gap and the permittivities, and pydefect 0.10.1 for the correction", "known_error": "This sort of defect wasn't checked systematically, but donors' levels deeper than 0.1 eV were 0.3 eV from measured ones on average, and anion vacancies' 0.5 eV; those tests had no larger supercell and no relaxation in the hybrid."}, "notes": ["Charges from +4 to 0 were calculated, in a supercell of 108 atoms whose images lie 9.2 Å apart. There, at one mean-value k-point, away from Γ, VASP relaxed 45 defect structures with PBEsol, and then, with r²SCAN, the best at each charge that the defect held. A relaxation stops, often at its first step in the second functional, once it is predicted to gain under 4 meV more in the first or 8 meV in the second, and that gain is counted. One that runs out of steps may have up to 50 meV left. The size correction (after Kumagai and Oba) uses a static permittivity of 9.8 to 10.2 by axis.", "Each charge's spin was chosen in PBEsol, at a k-point that splits degenerate levels, so a higher one may be the true one. Only its likeliest places were calculated, so a lower one may have been missed. Only the nearest neighbours are listed, so longer bonds may be left out.", "The remaining notes are on the crystal's structure and ground state.", "The gap in r²SCAN is typically 20 to 30% too narrow, by our tests."], "caution": "Some of these results are doubtful; see the notes after them.", "values": {"host_band_gap_eV": 2.92, "stable_charges": [4, 2, 1, 0], "further_charges_may_be_stable": true, "transition_levels": [{"charges": "+4/+2", "above_valence_band_eV": 1.23, "below_conduction_band_eV": 1.69}, {"charges": "+2/+1", "above_valence_band_eV": null, "below_conduction_band_eV": null}, {"charges": "+1/0", "above_valence_band_eV": null, "below_conduction_band_eV": null}]}, "structure": {"cell": {"a": 3.078, "c": 15.106}, "sites": [["Si", "2a", 0, 0, 0], ["Si", "2b", "1/3", "2/3", 0.1668], ["Si", "2b", "1/3", "2/3", 0.8333], ["C", "2a", 0, 0, 0.3746], ["C", "2b", "1/3", "2/3", 0.0418], ["C", "2b", "1/3", "2/3", 0.7083]], "relaxed_in": "r²SCAN", "starting_structure": "a measured one from the Crystallography Open Database"}, "ground_state": {"method": "r²SCAN", "program": "our DFT code", "energy_above_hull_meV_per_atom": 0, "magnetic_order": "none"}, "notes_on_the_results": {"notes": ["VASP then relaxed the perfect cell and five of the defect's structures in HSE06, on the same lattice. The perfect cell's atoms hardly moved. The valence-band top is the perfect cell's highest level, moved by r²SCAN's step from its k-point to the true top, and the gap of 2.9 eV is HSE06's by our DFT code.", "A carrier is widely spread in the hybrid. In so small a cell its exchange with itself and the size correction then make its level too deep, so that isn't settled.", "With r²SCAN, VASP also relaxed the states that are stable or nearly so in a larger supercell, of 228 atoms whose images lie 13.4 Å apart, and corrected them likewise. That changed their energies by −0.12 eV at +4, +0.05 eV at +3, −0.10 eV at +2, −0.10 eV at +1 and +0.06 eV at 0. HSE06 wasn't run in that cell, and its energies at those charges are given the same changes.", "As the Fermi level rises through the gap, the defect's charge goes from +4 to +2, then +1, then 0. (+4/+2) lies 1.23 eV above the valence-band top and 1.69 eV below the conduction-band bottom. It takes more than one electron at once (negative U), and there the charge +3 lies 0.37 eV higher. (+2/+1) isn't settled, and came out 2.44 eV above the valence-band top and 0.47 eV below the conduction-band bottom. (+1/0) isn't settled, and came out 2.57 eV above the valence-band top and 0.35 eV below the conduction-band bottom. No negative state was found to be stable in the gap.", "Counting from the valence-band top, the study from r²SCAN's energies, in the same gap, has (+4/+2) at 1.25 eV; (+2/+1) at 2.49 eV; (+1/0) at 2.50 eV.", "At a charge of +2, it has 3 C at 1.86 Å. At a charge of +1, with one unpaired electron and 37% of the atoms' spin on six Si and one C, it has 3 C at 1.85 Å. At a charge of 0, it has 3 C at 1.79 to 1.97 Å, and one Si atom has moved 0.7 Å away from it. At a charge of +4, it has 4 C at 1.82 Å.", "The defect's own relaxation in HSE06 gained 0.00 eV at +4, 0.00 eV at +3, 0.01 eV at +2, 0.01 eV at +1 and 0.01 eV at 0. At a charge of +1 a carrier has a wide orbital, which in so small a cell gains up to 0.12 eV too much by exchange with itself, so it may be bound that much less.", "The following capture's numbers are only for information, and aren't settled, since one of its two states isn't counted as stable. At a charge of +3 the defect can capture a hole from the valence-band top, which frees 1.60 eV. The atoms then move, by 0.5 amu^½ Å in mass-weighted distance, and give 0.18 eV to phonons, so the emission peaks at 1.42 eV. Of that relaxation, 0.09 eV is the correction for the cell's size, mostly for the ions' polarisation beyond it. The motion and its forces are only those within the cell. By the forces that set off that motion, the phonons' mean energy is 92 meV, and so the Huang–Rhys factor is 2.0. That makes the band 0.30 eV wide at half its height in the cold, and 0.31 eV at 300 K. The two states' parabolas cross 2.8 eV up, which is the classical barrier to capture without light. Any error in HSE06's gap passes into these energies. This capture is at the level (+4/+3), 1.60 eV above the valence-band top and 1.31 eV below the conduction-band bottom. That isn't among the levels above, since the state at a charge of +3 misses being stable by 0.37 eV where it comes nearest. In that state, with one unpaired electron and 37% of the atoms' spin on four Si and one C, it has 4 C at 1.83 Å.", "No run was made at a negative charge, since the search stops where PBEsol shows no level of the defect's own for more electrons, so such a state isn't ruled out.", "HSE06 often makes so wide a gap too narrow, by a few tenths of an eV or, in the widest, by over 2 eV, so levels may lie further from one edge or both than is given, and one just inside the true gap may be missed.", "The remaining notes are on the crystal's structure and ground state.", "One structure of this formula that might lie lower, SiC (a second form in space group R3m, with 98 atoms in its primitive cell), went uncalculated, so the energy above the hull may be too low."]}, "run_times": {"this_property": ["Our DFT code, r²SCAN single point (12 atoms, 128 k-points): 3 s on 4 vCPUs (AMD EPYC).", "Our DFT code, HSE06 single point (12 atoms, 128 k-points): 12 s on 16 vCPUs (AMD EPYC).", "Our DFT code, r²SCAN single point with band energies (12 atoms, 200 k-points, bands at 4 k-points): 6 s on 4 vCPUs (AMD EPYC).", "Our DFT code, r²SCAN DFPT Γ-point phonons, permittivity and Born charges with their ground state (12 atoms, 128 k-points, 128-point k-mesh for the density and further k-points of its own for the field's response): 23 s on 16 vCPUs (AMD EPYC).", "pydefect, finite-size charge corrections, 45 runs: 2 to 5 s each on 4 vCPUs, summing to 2.3 min.", "Its runs, timed or not, include those on the perfect crystal, and the semilocal search for the defect's structures."]}}